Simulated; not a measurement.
{"material": "amorphous SiO₂/largely crystalline HfO₂ with an oxide layer of 50% Al and 50% Y", "family": "dipole layers between amorphous silica and largely crystalline hafnia", "design": {"dopant": "Y", "codopant": "Al", "share": 50}, "added_cations_1e14_per_cm2": {"Al": 3.63, "Y": 3.63}, "method": "Learned potentials made this structure. NEP89 quenched the two films, and PET-MAD relaxed them, and then, with every mass set to 25 u, melted the middle of the stack at 5000 K, held it at 3200 K for 4.5 ps, cooled it to 1400 K in 9 ps and then to 100 K, and relaxed it. r²SCAN at 500 eV (PAW, Γ point, dipole correction) then relaxed it for up to 12 steps, towards 0.12 eV/Å. Atoms tagged 0 stayed where the potentials put them, and those tagged 2 moved as one body. The undoped stacks' and crystalline oxides' values were calculated beforehand in the DFT code, with the same PAW files. A threshold shift is the vacuum step of a blank, which is the same stack with a layer of HfO₂, less this stack's.", "check_against_measurements": "This method missed its check: for six elements, differences between mean shifts were 0.32 V off, where 0.25 was allowed and predicting no change gives 0.44. That supports a large change's direction, and not its size. The other quantities are unchecked. Measured with Al alone, in other stacks: +40 mV for each 10¹⁴/cm² (Suarez-Segovia et al., IEEE Electron Device Letters), and +0.12 V for 0.56 nm of its oxide (Zheng et al., IEEE Transactions on Electron Devices, 2022). Measured with Y alone, in other stacks: −0.14 V for 0.1 nm of its oxide, and −0.22 V for 0.7 nm (Zheng et al., IEEE Transactions on Electron Devices, 2022).", "limits": "There is no silicon channel, gate metal or fixed charge, and the layer was put at the interface by hand. The potentials have no explicit long-range electrostatics. PET-MAD's energies favour large dipoles more than r²SCAN's do, so it probably exaggerates differences between layers. The slab's free faces can set its gap. The melt's height is fixed by an assumed volume for each oxide, which the added thickness mostly repeats.", "note": "This is one small glass. Its step scatters from glass to glass by 0.6 to 1.2 V, depending on the layer, so only the mean of many is a prediction. A state's shares are as the DFT code divides it among the atoms, and another division would give other shares.", "zero_of_the_shifts": "The blank only adds HfO₂ to HfO₂, which should shift nothing, yet its vacuum step lies 0.26 ± 0.05 V from that of the stack with no layer, for an unknown cause. So the zero of these shifts is unsure by about that much, and those from the blank were mostly more negative than the measured ones. This layer's mean shift is negative from the blank and positive from the stack with no layer, so the calculation doesn't show which way it moves a threshold.", "threshold_shift_of_all_cells_V": {"mean": -0.181, "standard_error": 0.07, "cells": 128, "mean_from_the_stack_with_no_layer": 0.084}, "r2SCAN": {"vacuum_step_hafnia_less_silica_eV": -1.016, "slab_gap_eV": 4.249, "highest_filled_state_shares": {"Si": 0.0, "O": 0.95, "Hf": 0.01, "Al": 0.04, "Y": 0.01}, "lowest_empty_state_shares": {"Si": 0.0, "O": 0.42, "Hf": 0.58, "Al": 0.0, "Y": 0.0}, "threshold_shift_V": -1.077, "largest_force_left_eV_per_angstrom": 0.082, "dopants": {"Al": {"effective_coordination_number": 4.0, "oxygen_bond_angstrom": 1.777, "share_of_its_oxygens_on_Si": 0.14, "share_of_its_oxygens_on_Hf": 0.57}, "Y": {"effective_coordination_number": 4.58, "oxygen_bond_angstrom": 2.219, "share_of_its_oxygens_on_Si": 0.53, "share_of_its_oxygens_on_Hf": 0.33}}, "Si_O_Si_bridges": 44, "oxygens_on_one_Si": 8, "O_O_bonds": 0}, "structure_from_the_learned_potentials": {"cell_angstrom": [10.5, 10.5, 29.0], "elements": "Si O Si Si Si O O O O Si O O Si O O O O O Si O O Si O O Si Si O Si O Si O O O O Si O O Si O Si O O O Si Si O Si Si Si O Si O O O Si O O O O O O O O Si O O O O O Si O O O Hf Hf Hf Hf Hf Hf O Hf O Hf O O O O O Hf Hf O O O O Hf O O O Hf O O O O O Hf O O O O Hf Hf Hf Hf O O O O O O O O Hf O Hf O O O Hf O O O O Hf O O O O Hf O Hf O O Hf O O Al Al O O O O O O O Al Y Al O O Y O Y O Y", "tags": "11110110001110111110001100100110001001000111100100111100011001000011011112122121111121212221122221111212121121221211221111211221112211222222122211111111111111111111", "positions_angstrom": [[0.465, 8.254, 11.292], [0.13, 9.837, 11.412], [7.34, 8.913, 12.017], [2.711, 7.957, 9.34], [8.864, 7.868, 6.442], [10.078, 1.872, 11.941], [1.918, 7.883, 10.737], [5.533, 2.681, 6.779], [7.373, 4.471, 6.139], [2.384, 2.802, 8.995], [2.764, 7.986, 14.658], [9.185, 3.834, 10.384], [4.33, 5.325, 12.025], [10.433, 10.126, 8.67], [3.423, 9.398, 9.37], [8.835, 0.98, 9.962], [9.807, 7.596, 10.339], [3.202, 1.624, 9.742], [8.34, 7.493, 9.564], [9.747, 3.645, 5.49], [7.304, 3.575, 8.583], [9.928, 2.061, 5.87], [3.247, 4.112, 12.359], [0.77, 7.712, 12.862], [4.35, 5.27, 8.899], [6.373, 3.944, 7.29], [3.466, 6.728, 12.363], [0.784, 9.171, 7.658], [3.167, 4.187, 8.78], [1.83, 4.232, 13.171], [0.609, 4.27, 12.105], [6.188, 0.344, 5.76], [8.029, 0.079, 7.606], [1.421, 7.861, 8.343], [10.492, 3.207, 11.07], [2.064, 2.247, 7.531], [4.922, 0.519, 8.113], [4.949, 0.168, 12.377], [10.311, 8.581, 6.521], [8.949, 4.845, 6.272], [3.718, 6.763, 8.978], [1.82, 5.627, 13.998], [8.256, 10.288, 12.241], [8.491, 4.548, 9.137], [4.16, 0.338, 9.512], [1.906, 10.106, 6.975], [2.13, 1.106, 6.398], [9.461, 0.47, 11.385], [5.07, 1.144, 6.613], [5.334, 5.141, 7.63], [3.801, 8.463, 15.827], [7.958, 7.69, 12.885], [5.156, 0.368, 10.767], [7.883, 5.945, 9.679], [7.746, 10.481, 6.0], [3.649, 1.097, 5.814], [9.071, 6.394, 5.767], [4.861, 5.138, 10.472], [5.855, 9.272, 12.578], [9.815, 1.931, 7.499], [0.899, 1.515, 5.4], [6.454, 1.196, 16.072], [9.45, 4.824, 7.829], [9.256, 0.728, 8.438], [8.181, 7.773, 7.927], [7.981, 8.925, 5.56], [1.65, 2.97, 14.165], [3.433, 0.076, 12.891], [8.751, 1.072, 5.283], [2.253, 7.071, 13.412], [7.378, 8.493, 10.42], [1.039, 2.954, 9.872], [4.515, 9.887, 15.49], [7.071, 9.044, 23.288], [5.279, 7.46, 18.274], [8.821, 6.46, 22.189], [5.319, 1.208, 22.186], [3.694, 4.751, 19.547], [5.319, 6.458, 22.19], [7.344, 4.82, 15.0], [7.183, 4.898, 19.494], [7.048, 1.503, 18.399], [8.91, 2.327, 18.295], [3.561, 6.25, 18.201], [1.818, 10.339, 23.658], [7.04, 6.538, 18.198], [0.074, 5.052, 21.71], [1.813, 6.185, 20.095], [0.07, 9.047, 23.289], [1.819, 6.458, 22.194], [0.066, 10.301, 21.705], [1.819, 0.935, 20.008], [10.468, 0.733, 18.075], [3.568, 10.296, 21.702], [0.07, 3.795, 23.291], [7.071, 2.321, 21.899], [1.817, 2.645, 23.714], [5.572, 3.724, 19.08], [9.016, 7.309, 18.222], [1.912, 3.658, 19.928], [8.916, 6.189, 19.982], [8.821, 7.896, 23.716], [3.665, 0.898, 17.99], [5.319, 10.337, 23.659], [6.948, 10.307, 19.514], [0.071, 7.577, 21.899], [8.816, 6.817, 16.212], [1.567, 1.698, 16.272], [8.818, 10.338, 23.663], [3.583, 10.16, 19.634], [8.821, 1.209, 22.188], [3.57, 9.044, 23.287], [10.446, 9.94, 19.608], [1.82, 7.898, 23.717], [5.238, 0.885, 20.101], [5.018, 7.38, 16.055], [7.072, 10.294, 21.703], [3.569, 7.571, 21.901], [1.891, 8.916, 19.768], [0.12, 8.576, 18.013], [5.355, 6.1, 20.038], [5.165, 2.236, 17.61], [0.069, 2.329, 21.896], [1.915, 2.213, 18.402], [0.117, 9.792, 15.269], [7.071, 7.571, 21.9], [8.817, 5.087, 23.66], [1.79, 7.395, 18.456], [8.867, 0.893, 20.03], [0.209, 6.079, 18.115], [5.32, 2.645, 23.713], [3.566, 5.044, 21.707], [0.164, 4.719, 19.642], [8.852, 3.617, 19.89], [7.067, 5.045, 21.705], [3.569, 2.322, 21.899], [5.318, 5.086, 23.663], [3.568, 3.793, 23.29], [8.821, 2.646, 23.716], [1.817, 1.21, 22.185], [3.421, 3.436, 17.969], [5.32, 7.896, 23.714], [7.07, 3.793, 23.288], [1.82, 5.088, 23.67], [5.542, 5.312, 13.058], [8.692, 5.004, 16.103], [6.313, 9.954, 16.034], [4.67, 2.862, 15.712], [0.247, 3.333, 18.066], [3.143, 8.587, 17.326], [8.596, 8.938, 19.448], [5.516, 1.438, 13.242], [9.495, 1.963, 16.014], [10.197, 4.534, 15.446], [0.426, 3.021, 15.56], [6.515, 2.779, 14.588], [0.099, 0.603, 16.307], [7.366, 8.929, 15.128], [8.064, 4.13, 17.578], [3.369, 1.355, 14.644], [6.364, 9.331, 17.721], [9.37, 8.298, 14.621], [5.065, 8.807, 19.733], [6.491, 6.726, 14.424]]}, "structure_after_r2SCAN": {"cell_angstrom": [10.5, 10.5, 29.0], "elements": "Si O Si Si Si O O O O Si O O Si O O O O O Si O O Si O O Si Si O Si O Si O O O O Si O O Si O Si O O O Si Si O Si Si Si O Si O O O Si O O O O O O O O Si O O O O O Si O O O Hf Hf Hf Hf Hf Hf O Hf O Hf O O O O O Hf Hf O O O O Hf O O O Hf O O O O O Hf O O O O Hf Hf Hf Hf O O O O O O O O Hf O Hf O O O Hf O O O O Hf O O O O Hf O Hf O O Hf O O Al Al O O O O O O O Al Y Al O O Y O Y O Y", "tags": "11110110001110111110001100100110001001000111100100111100011001000011011112122121111121212221122221111212121121221211221111211221112211222222122211111111111111111111", "positions_angstrom": [[0.504, 8.186, 11.263], [0.132, 9.76, 11.405], [7.429, 8.829, 11.972], [2.719, 7.959, 9.316], [8.864, 7.868, 6.442], [10.122, 1.807, 11.918], [1.97, 7.872, 10.726], [5.533, 2.681, 6.779], [7.373, 4.471, 6.139], [2.384, 2.802, 8.995], [2.859, 7.864, 14.637], [9.204, 3.817, 10.393], [4.344, 5.237, 11.977], [10.433, 10.126, 8.67], [3.378, 9.416, 9.308], [8.837, 0.957, 9.966], [9.872, 7.526, 10.283], [3.216, 1.626, 9.749], [8.384, 7.463, 9.543], [9.747, 3.645, 5.49], [7.304, 3.575, 8.583], [9.928, 2.061, 5.87], [3.238, 4.055, 12.286], [0.832, 7.581, 12.807], [4.35, 5.27, 8.899], [6.373, 3.944, 7.29], [3.515, 6.653, 12.31], [0.784, 9.171, 7.658], [3.167, 4.187, 8.78], [1.874, 4.141, 13.201], [0.62, 4.184, 12.17], [6.188, 0.344, 5.76], [8.029, 0.079, 7.606], [1.421, 7.861, 8.343], [10.508, 3.173, 11.084], [2.064, 2.247, 7.531], [4.922, 0.519, 8.113], [4.979, -0.043, 12.287], [10.311, 8.581, 6.521], [8.949, 4.845, 6.272], [3.718, 6.763, 8.978], [1.907, 5.551, 14.007], [8.273, 10.242, 12.23], [8.502, 4.531, 9.144], [4.148, 0.325, 9.493], [1.906, 10.106, 6.975], [2.13, 1.106, 6.398], [9.482, 0.414, 11.372], [5.07, 1.144, 6.613], [5.334, 5.141, 7.63], [4.01, 8.255, 15.721], [8.099, 7.552, 12.71], [5.19, 0.236, 10.698], [7.893, 5.927, 9.684], [7.746, 10.481, 6.0], [3.649, 1.097, 5.814], [9.071, 6.394, 5.767], [4.895, 5.099, 10.434], [5.922, 9.103, 12.511], [9.815, 1.931, 7.499], [0.899, 1.515, 5.4], [6.708, 0.919, 15.87], [9.45, 4.824, 7.829], [9.256, 0.728, 8.438], [8.181, 7.773, 7.927], [7.981, 8.925, 5.56], [1.851, 2.871, 14.195], [3.47, -0.185, 12.789], [8.751, 1.072, 5.283], [2.329, 6.98, 13.378], [7.454, 8.507, 10.36], [1.042, 2.953, 9.868], [4.721, 9.659, 15.351], [7.337, 8.545, 23.037], [5.53, 7.062, 18.064], [9.087, 5.961, 21.938], [5.584, 0.71, 21.935], [3.92, 4.348, 19.306], [5.585, 5.959, 21.939], [7.458, 4.557, 14.794], [7.434, 4.477, 19.245], [7.313, 1.117, 18.203], [9.143, 1.9, 18.015], [3.82, 5.865, 17.95], [2.084, 9.84, 23.406], [7.292, 6.149, 17.985], [0.34, 4.553, 21.458], [2.099, 5.699, 19.829], [0.336, 8.548, 23.037], [2.085, 5.96, 21.942], [0.332, 9.802, 21.453], [2.071, 0.445, 19.757], [10.741, 0.357, 17.856], [3.834, 9.797, 21.451], [0.336, 3.296, 23.039], [7.337, 1.823, 21.647], [2.083, 2.146, 23.463], [5.822, 3.303, 18.876], [9.276, 6.907, 18.015], [2.111, 3.177, 19.693], [9.174, 5.739, 19.743], [9.087, 7.397, 23.464], [3.909, 0.522, 17.783], [5.585, 9.838, 23.408], [7.225, 9.899, 19.291], [0.337, 7.078, 21.647], [8.99, 6.491, 16.016], [1.804, 1.308, 16.07], [9.084, 9.839, 23.412], [3.84, 9.677, 19.358], [9.087, 0.71, 21.937], [3.836, 8.546, 23.036], [10.725, 9.52, 19.361], [2.085, 7.4, 23.466], [5.486, 0.421, 19.844], [5.186, 7.117, 15.853], [7.338, 9.796, 21.452], [3.835, 7.072, 21.65], [2.13, 8.432, 19.595], [0.397, 8.177, 17.77], [5.602, 5.649, 19.791], [5.417, 1.853, 17.427], [0.335, 1.83, 21.644], [2.184, 1.768, 18.186], [0.301, 9.478, 15.039], [7.337, 7.072, 21.648], [9.083, 4.588, 23.409], [2.051, 6.98, 18.239], [9.137, 0.448, 19.786], [0.462, 5.686, 17.883], [5.586, 2.146, 23.462], [3.832, 4.545, 21.456], [0.419, 4.284, 19.369], [9.158, 3.179, 19.593], [7.333, 4.546, 21.454], [3.835, 1.823, 21.648], [5.584, 4.587, 23.411], [3.834, 3.294, 23.039], [9.087, 2.147, 23.465], [2.083, 0.712, 21.934], [3.66, 3.041, 17.77], [5.586, 7.397, 23.462], [7.336, 3.294, 23.037], [2.085, 4.589, 23.418], [5.573, 5.176, 12.974], [8.814, 4.688, 15.875], [6.507, 9.689, 15.857], [4.879, 2.564, 15.576], [0.564, 2.994, 17.652], [3.454, 8.322, 17.278], [8.855, 8.517, 19.196], [5.509, 1.251, 13.125], [9.711, 1.622, 15.888], [10.296, 4.21, 15.209], [0.625, 2.803, 15.65], [6.66, 2.519, 14.413], [0.333, 0.269, 16.079], [7.54, 8.657, 14.959], [8.264, 3.746, 17.335], [3.488, 1.183, 14.482], [6.562, 9.006, 17.517], [9.529, 8.005, 14.474], [5.331, 8.338, 19.553], [6.664, 6.49, 14.258]]}, "run_times": ["melt and quench of 2 cells with the learned potential PET-MAD, 64 runs (164 atoms): 1,967 to 5,320 s each on 4 vCPUs (AMD EPYC, Intel Xeon).", "r²SCAN relaxation, 128 runs (164 atoms): 101 to 835 s each on 16 vCPUs (AMD EPYC, Intel Xeon).", "HSE06 single point, 4 runs (164 atoms): 487 to 615 s each on 16 vCPUs (AMD EPYC)."]}